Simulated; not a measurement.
{"property": "capture of carriers at a defect's level", "host": "wurtzite AlN", "formula": "AlN", "space_group": "P6_3mc", "defect": "Ti on a site of Al next to Zn on a site of Al", "symbol": "Ti_Al–Zn_Al", "level": "(+1/0)", "series": ["Capture at the levels of Ti_Al–Zn_Al in wurtzite AlN", "Capture at the (+1/0) level of Ti_Al in wurtzite AlN, alone and with a neighbouring defect", "Capture at the (+1/0) level of Zn_Al in wurtzite AlN, alone and with a neighbouring defect"], "method": "Every value is calculated by DFT, and not measured, in our plane-wave PAW DFT code. Each is under its method's name: the screened hybrid HSE06; DD-r²SCAN, which is r²SCAN with a share of 1/ε∞ = 0.236 of unscreened exact exchange; the middle-range hybrid HISS; or plain r²SCAN, whose gap is too narrow. The cell has 160 sites, on r²SCAN's lattice, with one mean-value k-point and smooth cutoffs centred on 480 eV (HSE06 and HISS) and 510 eV (DD-r²SCAN and r²SCAN). Each charge's start came from a search of many sites, shapes and spins in r²SCAN and HSE06, on an earlier build. HSE06 relaxed those starts. To find two states that a downhill path joins, one charge's structure is then given the other charge and relaxed. Each method relaxed both states at those spins, and followed each along the line through the minima, with closed shells kept unpolarised. Lower electronic states were searched for at both minima's structures, and not at the other points. The points take a looser SCF tolerance than the default, which moved a test's energy by under 0.2 meV. Where the carrier leaves its orbital on the defect, the difference of the two curves is extended as a straight line. Levels have Kumagai and Oba's correction (Phys. Rev. B 89, 195205), and count from that method's own band edges. The ions beyond the cell are added, as a second vibration that a point charge displaces, to the relaxation energies, Huang–Rhys factors, light, barriers and cross-sections. Cross-sections follow Alkauskas, Yan and Van de Walle (Phys. Rev. B 90, 075202), on each method's anharmonic curves. All take HSE06's electron–phonon coupling with the bands within 26 meV of the edge, uncorrected for the cell's charge, and a point charge's Sommerfeld factor at HSE06's harmonic mean mass. That analysis is by our own code. There is no spin–orbit coupling, dispersion term, vibrational entropy or narrowing of the gap by vibrations.", "lab_check": {"result": "This kind missed most of the marks that were set before it was compared with measurements. Only its levels passed. The figures are HSE06's, mostly for Si, Ge and GaN, and no gate oxide or silicon nitride was checked.", "levels": "Passed in HSE06 and DD-r²SCAN, and missed in the other two. 55 of 57 were found, and missed by 0.13 eV on average (10% of the gap), and by up to 0.67. DD-r²SCAN's missed by 0.13, HISS's by 0.18 and r²SCAN's by 0.28. Differences within a host missed by 0.14 eV, which is 90% of their mean size, though those over 0.2 eV had the right sign in 93% of pairs. The only three in oxides (Ga₂O₃ and ZnO) were all about 0.4 eV too shallow (34 to 71% of their depth). HSE06's gaps of GaN and AlN are 8% too narrow, and the other hybrids' 5 to 16% too wide. Oxides' gaps may be further off.", "relaxation_energies": "Missed. 20 were too large by 0.17 eV on average (53% of the measured mean), as an offset and not a factor, and the other hybrids' were larger still. In GaN about 0.07 eV of that comes from how the measured ones are defined. Changes within a host were good to 28%, and those over 0.1 eV had the right sign in 96% of pairs. Ten phonon energies were 37% too low, largely as they leave out the ions beyond the cell.", "light": "Missed. All 16 energies were too low, by 0.45 eV on average (17%; DD-r²SCAN's missed by 12% and HISS's by 11%) and by up to 1.3 in ZnO, though changes over 0.2 eV within a host all had the right sign. Ten widths in GaN were within 11% on average, but their order was unreliable.", "cross_sections": "Missed badly. 30 of 44 got a value. The 16 that release under three times their relaxation energy were off by a median factor of 10, and by up to 10⁵. The other 14 were off by a median factor of about 6,000, and by up to 10¹⁰ or more, nearly all too low, as were all 7 at attractive centres.", "barriers": "Missed. The cross-sections' own had a value for only 11, which missed by 0.02 eV on average, or as much as their size. Of the 16 classical barriers on the curves, 8 were under 0.1 eV, and the rest were 0.12 to 2.3 eV. So a high barrier or a small cross-section here doesn't show that the real capture is slow."}, "known_error": "A random sample, of 69 levels of 25 defects, was repeated in HSE06 in a cell about twice as large, at one k-point. In gaps over 2 eV the levels moved by 0.3% of the gap on average, the relaxation energies by 1.5% of their mean and the barriers by 5% of theirs. In narrower gaps those were 1.3%, 7% and 27%, the last mostly in a few cases. Cross-sections typically moved under twofold, but at worst by over 10⁵ (in Ge). By the later, fuller set of those repeats, about one in nine distances between the minima, and one in seven Huang–Rhys factors, moved by 10% or more. Searching 26 crossings in all coordinates changed their barriers by about 20% of their mean, and lowered 5 by over 0.1 eV. In a small cell, VASP's HSE06 repeated 172 sums of the two relaxation energies to 0.3% of their mean in the wider gaps, and to 0.5% in the narrower. In one more it ended in another electronic state, and was 55% higher. A barrier that rests on an extended curve is rough. Searching 61 defects again, with three times the random moves, found a lower state at 7 of their 183 stable charges (4%).", "definitions": "Q is the mass-weighted distance along the straight line from the higher charge's minimum (x = 0) to the lower's (x = 1). A charge's relaxation energy is its energy at the other's structure above its own minimum. Its phonon energy is from the cell's curvature along Q about that minimum, and its Huang–Rhys factor counts the phonons in its relaxation. A barrier on the curves is the least classical energy at which the two states meet, with the carrier at its band's edge. Tunnelling or a crossing off the line can make a real activation energy far lower, and a repulsive centre's field adds to it. Marcus's is (released − λ)²/4λ, for the mean relaxation energy λ, where the two are within twofold. A capture is inverted if it releases more than the final charge's relaxation energy. Light's energies are vertical ones, between the level and that band's edge. They're given where they lie in the gap and both charges keep the carrier on the defect, and don't show that it glows. A width is at half height, for a Gaussian. It takes one vibration along the line for all those in the cell, and so is narrower than they would give wherever soft and stiff ones both take part. A cross-section is for direct capture by many phonons alone, into one final structure, and is the coefficient over √(3kT/m), with the density-of-states mass. It leaves out capture through excited or hydrogen-like states, other vibrations, Auger capture and light, so a real one can be far larger. The carrier is taken to be in its band, though many oxides trap holes by themselves. A host's atom between the sites, with an empty site beside it, has sometimes just swung aside by about 1 Å, with its bonds whole. A small v is a vacancy.", "band_gap_eV": {"HSE06": 5.59, "DD-r²SCAN": 6.65, "HISS": 6.62, "r²SCAN": 4.91}, "level_above_valence_band_eV": {"HSE06": 0.4, "DD-r²SCAN": 0.89, "HISS": 0.79, "r²SCAN": 0.06}, "distance_between_the_minima_u½Å": {"HSE06": 1.53, "DD-r²SCAN": 1.81, "HISS": 2.05, "r²SCAN": 1.02}, "longest_move_of_an_atom_Å": {"HSE06": 0.16, "DD-r²SCAN": 0.19, "HISS": 0.22, "r²SCAN": 0.09}, "part_of_each_relaxation_energy_from_ions_beyond_the_cell_eV": 0.2, "states": [{"charge": 1, "net_spin_μB": 1, "structure_in_HSE06": "One Ti lies on a 4-fold site of Al, with 4 N at 1.89 to 1.93 Å. One Zn lies on a 4-fold site of Al, with 4 N at 1.95 to 2.21 Å. Those two atoms are 3.02 Å apart.", "relaxation_is_a_rough_one_from_an_extended_curve_in": "r²SCAN", "relaxation_energy_eV": {"HSE06": 0.56, "DD-r²SCAN": 0.67, "HISS": 0.78, "r²SCAN": 0.39}, "phonon_energy_meV": {"HSE06": 36, "DD-r²SCAN": 35, "HISS": 34, "r²SCAN": 41}, "Huang_Rhys_factor": {"HSE06": 12.0, "DD-r²SCAN": 15.0, "HISS": 19.0, "r²SCAN": 6.6}}, {"charge": 0, "net_spin_μB": 0, "structure_in_HSE06": "One Ti lies on a 4-fold site of Al, with 4 N at 1.86 to 1.93 Å. One Zn lies on a 4-fold site of Al, with 4 N at 2.00 to 2.08 Å. Those two atoms are 3.14 Å apart.", "relaxation_energy_eV": {"HSE06": 0.74, "DD-r²SCAN": 0.89, "HISS": 1.01, "r²SCAN": 0.5}, "phonon_energy_meV": {"HSE06": 46, "DD-r²SCAN": 45, "HISS": 44, "r²SCAN": 50}, "Huang_Rhys_factor": {"HSE06": 14.0, "DD-r²SCAN": 17.0, "HISS": 20.0, "r²SCAN": 7.7}}], "electron_capture": {"reaction": "Ti_Al–Zn_Al(+1) + e⁻ → Ti_Al–Zn_Al(0)", "centre": "attractive", "energy_released_eV": {"HSE06": 5.2, "DD-r²SCAN": 5.76, "HISS": 5.83, "r²SCAN": 4.84}, "barrier_on_the_curves_eV": {"HSE06": "over 2.5", "DD-r²SCAN": "over 2.5", "HISS": "over 2.5", "r²SCAN": "over 2.5"}, "Marcus's_barrier_eV": {"HSE06": "over 2.5", "DD-r²SCAN": "over 2.5", "HISS": "over 2.5", "r²SCAN": "over 2.5"}, "emitted_light_eV": {"HSE06": 4.46, "DD-r²SCAN": 4.86, "HISS": 4.82, "r²SCAN": 4.35}, "its_width_at_0_K_eV": {"HSE06": 0.52, "DD-r²SCAN": 0.54, "HISS": 0.56, "r²SCAN": 0.47}, "absorbed_light_that_frees_the_carrier_eV": {"DD-r²SCAN": 6.43, "HISS": 6.61}, "doubts_on_the_cross_section": "In HSE06 the capture releases over three times its relaxation energy, where one vibration gives far too little, and other routes usually take over. An attractive centre often captures much faster through its hydrogen-like states.", "direct_multiphonon_cross_section_at_300_K_cm²": {"HSE06": "under 1e-24", "DD-r²SCAN": "under 1e-24", "HISS": "under 1e-24", "r²SCAN": "under 1e-24"}, "in_HSE06": {"coupling_eV_per_u½Å": 0.011, "coupling_taken_at": "Ti_Al–Zn_Al(0)", "Sommerfeld_factor_at_300_K": 11.0}}, "hole_capture": {"reaction": "Ti_Al–Zn_Al(0) + h⁺ → Ti_Al–Zn_Al(+1)", "centre": "neutral", "energy_released_eV": {"HSE06": 0.4, "DD-r²SCAN": 0.89, "HISS": 0.79, "r²SCAN": 0.06}, "barrier_rests_on_an_extended_curve_in": "DD-r²SCAN", "barrier_on_the_curves_eV": {"HSE06": 0.02, "DD-r²SCAN": 0.03, "HISS": 0.0, "r²SCAN": 0.08}, "Marcus's_barrier_eV": {"HSE06": 0.02, "DD-r²SCAN": 0.0, "HISS": 0.0, "r²SCAN": 0.08}, "emitted_light_eV": {"DD-r²SCAN": 0.22}, "absorbed_light_that_frees_the_carrier_eV": {"HSE06": 1.14, "DD-r²SCAN": 1.78, "HISS": 1.8, "r²SCAN": 0.56}, "doubts_on_the_cross_section": "A value over 2.7e-14 cm² passes what s-wave scattering allows at 300 K, so it only shows that the capture is very fast.", "direct_multiphonon_cross_section_at_300_K_cm²": {"HSE06": 4.6e-14, "DD-r²SCAN": 5.2e-14, "HISS": 1.1e-13, "r²SCAN": 2.2e-15}, "its_range_among_the_hybrids_in_decades": 0.4, "in_HSE06": {"coupling_eV_per_u½Å": 0.088, "coupling_taken_at": "Ti_Al–Zn_Al(+1)", "Sommerfeld_factor_at_300_K": 1.0, "coefficient_at_300_K_cm³_per_s": 4.3e-07, "cross_section_cm²": {"150 K": 7e-14, "450 K": 3.5e-14}, "its_activation_energy_near_300_K_eV": -0.02}}, "agreement_between_methods": {"the_level_lies": {"in the gap's lower half": "HSE06, DD-r²SCAN, HISS and r²SCAN"}, "the_lower_barrier_on_the_curves_is": {"the hole's": "HSE06, DD-r²SCAN, HISS and r²SCAN"}, "the_electron's_capture_is": {"inverted": "HSE06, DD-r²SCAN, HISS and r²SCAN"}, "the_hole's_capture_is": {"not inverted": "HSE06 and r²SCAN", "inverted": "DD-r²SCAN and HISS"}, "range_of_λ_among_the_hybrids_as_percent_of_its_mean": 32}, "atoms_in_HSE06": {"orbital_that_takes_the_carrier": "By Löwdin's projections at x = 0.5 and one k-point, which can make like atoms differ, it has 48% on N7 (mostly p), 8% on N6 (mostly p), 8% on N5 (mostly p), 6% on Zn1 (mostly d) and 5% on N8 (mostly p), and 5% on the half of the atoms that is furthest from the defect.", "bonds_and_near_distances_that_change_most_Å_from_+1_to_0": ["N7–Zn1 2.209 → 2.010", "N1–Zn1 2.013 → 2.082", "Al3–N7 1.906 → 1.845", "Al2–N7 1.904 → 1.853", "Al1–N7 1.903 → 1.852", "N5–Zn1 1.953 → 2.002"], "columns": "atom | place at x = 0, in Å from the defect's middle | move to x = 1, in Å | moments at x = 0 and 1, in μB | Bader charges likewise", "nearest_atoms": ["Ti1 | 0.80 -0.46 -1.20 | -0.01 0.01 0.01 | 0.00 0.00 | 2.11 2.11", "Zn1 | -0.80 0.46 1.20 | -0.01 0.00 0.16 | 0.07 0.00 | 1.11 1.10", "N1 | 0.89 -0.51 0.69 | 0.01 0.00 -0.02 | 0.02 0.00 | -2.00 -2.01", "N2 | 2.37 0.46 -1.76 | 0.00 0.00 -0.01 | 0.00 0.00 | -2.21 -2.23", "N3 | 0.79 -2.29 -1.76 | 0.00 0.00 -0.01 | 0.00 0.00 | -2.22 -2.23", "N4 | -0.80 0.46 -1.74 | -0.01 0.00 -0.03 | 0.01 0.00 | -2.22 -2.23", "N5 | -2.42 -0.52 0.73 | 0.00 0.00 -0.03 | 0.06 0.00 | -2.25 -2.32", "N6 | -0.77 2.36 0.73 | 0.00 0.00 -0.03 | 0.06 0.00 | -2.25 -2.32", "N7 | -0.77 0.45 3.40 | 0.01 -0.01 -0.04 | 0.53 0.00 | -1.87 -2.32", "Al1 | -2.38 -0.48 3.82 | 0.06 0.03 0.00 | 0.02 0.00 | 2.48 2.48", "Al2 | -0.77 2.30 3.83 | 0.00 -0.07 0.00 | 0.02 0.00 | 2.48 2.48", "Al3 | 0.84 -0.48 3.82 | -0.05 0.03 0.01 | 0.02 0.00 | 2.48 2.48", "N8 | 0.78 -0.45 5.71 | 0.01 -0.01 0.02 | 0.04 0.00 | -2.45 -2.48"]}, "curves_in_HSE06": {"columns": "x | Q in u½Å | the cell's energy in eV above its own minimum, of Ti_Al–Zn_Al(+1) | of Ti_Al–Zn_Al(0). Brackets mark a point that the curve leaves out, as one charge's electrons are changing their state there or before it, and a dash one that wasn't obtained.", "points": ["-2.68 | -4.10 | 2.593 | 5.992", "-1.95 | -2.99 | 1.395 | 4.054", "-1.27 | -1.95 | 0.598 | 2.522", "-0.62 | -0.95 | 0.141 | 1.343", "0.00 | 0.00 | 0.000 | 0.541", "0.25 | 0.38 | 0.023 | 0.312", "0.50 | 0.77 | 0.092 | 0.142", "0.75 | 1.15 | 0.204 | 0.036", "1.00 | 1.53 | 0.355 | 0.000", "1.49 | 2.29 | (0.682) | 0.154", "1.96 | 3.01 | – | 0.624", "2.41 | 3.70 | – | 1.429", "2.85 | 4.37 | – | 2.639"]}, "repeats": {"HSE06_in_72_sites_at_one_k_point": {"level_above_valence_band_eV": 0.28, "distance_u½Å": 1.5, "relaxation_energies_eV": [0.57, 0.74], "barriers_eV": {"electron": "over 2.5", "hole": 0.05}, "sum_of_that_cell's_own_two_relaxation_energies_at_those_structures_eV": {"HSE06 in our DFT code": 0.797, "HSE06 in VASP 6.6.1, at 600 eV": 0.793}}}, "host_crystal": {"primitive_cell_Å": ["3.1071 0.0000 0.0000", "-1.5536 2.6908 0.0000", "0.0000 0.0000 4.9789"], "supercell_matrix": [[-4, 0, 0], [1, -2, 2], [2, 5, 0]], "nearest_image_Å": 12.4, "means_over_directions_in_r²SCAN": {"optical_permittivity": 4.24, "static_permittivity": 8.23, "mean_longitudinal_optical_phonon_meV": 113}, "masses_of_one_band_and_valley_in_HSE06": {"electron": {"density_of_states": 0.3, "harmonic_mean": 0.3}, "hole": {"density_of_states": 1.6, "harmonic_mean": 0.64}}}, "run_times": ["HSE06 relaxation and search for lower electronic states in our DFT code, 3 runs (160 atoms): 18 to 22 s each on one H100.", "HSE06 in our DFT code: both charges' relaxations, the points of both curves, and the searches for lower electronic states, 2 runs (72 to 160 atoms): 74 to 156 s each on one H100.", "HSE06 relaxation of the perfect supercell, and band edges in the primitive cell, in our DFT code, 2 runs (72 to 160 atoms): 11 to 16 s each on one H200.", "HSE06 electron–phonon couplings with the band edges in our DFT code (160 atoms): 96 s on one H100.", "DD-r²SCAN in our DFT code: both charges' relaxations, the points of both curves, and the searches for lower electronic states (160 atoms): 180 s on one H100.", "DD-r²SCAN relaxation of the perfect supercell, and band edges in the primitive cell, in our DFT code (160 atoms): 17 s on one H200.", "HISS in our DFT code: both charges' relaxations, the points of both curves, and the searches for lower electronic states (160 atoms): 197 s on one H100.", "HISS relaxation of the perfect supercell, and band edges in the primitive cell, in our DFT code (160 atoms): 34 s on one H200.", "r²SCAN in our DFT code: both charges' relaxations, the points of both curves, and the searches for lower electronic states (160 atoms): 492 s on 32 vCPUs (AMD EPYC 9755).", "r²SCAN relaxation of the perfect supercell, and band edges in the primitive cell, in our DFT code (160 atoms): 12 s on one H200."]}